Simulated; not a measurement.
{"formula": "Hf2ZrCu9", "space_group": "R-3m", "property": "electric field gradients and quadrupole couplings", "method": {"name": "r²SCAN", "program": "dft", "known_error": "In our tests on 74 crystals, none a known magnet or with a U, 83 quadrupole couplings lay typically 10% from the measured ones, but small ones can be far off, and in four salts with nearly degenerate d orbitals Fe's Mössbauer splittings were mostly 1.6 to 3 times too large."}, "notes": ["The gradients are for atoms at rest. Vzz is the tensor's principal value of largest size. A coupling is the size of eQVzz/h, for the isotope's tabulated quadrupole moment Q (Stone, IAEA, INDC(NDS)-0833, 2021). A site's number counts its element's sites in the structure's order.", "Spin–orbit coupling is left out, which can move the gradients at and beside Hf. In our tests it moved some heavy elements' by next to nothing, and Bi's in Bi₂Se₃ by over half.", "The gradients are those of the magnetic state, whose order, uneven filling of the orbitals or slight distortion can give a site a gradient or an asymmetry that the structure's symmetry forbids. Where it makes a site's atoms differ, the largest is given. An NQR line leaves out the hyperfine field of that order, which would split it.", "The remaining notes are on the crystal's structure and ground state.", "r²SCAN can give a metal moments that are too large, or that the real one lacks, and can choose the wrong order."], "caution": "Some of these results are doubtful; see the notes after them.", "values": {"sites": {"Hf": {"Vzz_1e21_V_per_m2": -1.8, "asymmetry": 0.0, "isotope": "177Hf", "quadrupole_coupling_size_MHz": 146, "highest_NQR_line_MHz": 31.4}, "Zr": {"Vzz_1e21_V_per_m2": 1.72, "asymmetry": 0.0, "isotope": "91Zr", "quadrupole_coupling_size_MHz": 7.34, "highest_NQR_line_MHz": 2.2}, "Cu1": {"Vzz_1e21_V_per_m2": -2.88, "asymmetry": 0.0, "Vzz_axis": "along c", "isotope": "63Cu", "quadrupole_coupling_size_MHz": 15.3, "highest_NQR_line_MHz": 7.67}, "Cu2": {"Vzz_1e21_V_per_m2": -3.33, "asymmetry": 0.0, "Vzz_axis": "along c", "isotope": "63Cu", "quadrupole_coupling_size_MHz": 17.7, "highest_NQR_line_MHz": 8.87}, "Cu3": {"Vzz_1e21_V_per_m2": 3.15, "asymmetry": 0.5, "Vzz_axis": "at right angles to c", "isotope": "63Cu", "quadrupole_coupling_size_MHz": 16.7, "highest_NQR_line_MHz": 8.7}}}, "structure": {"cell": {"a": 4.917, "c": 24.149}, "sites": [["Hf", "6c", 0, 0, 0.1382], ["Zr", "3a", 0, 0, 0], ["Cu", "3b", 0, 0, 0.5], ["Cu", "6c", 0, 0, 0.3331], ["Cu", "18h", 0.1653, 0.8347, 0.2495]], "relaxed_in": "r²SCAN", "starting_structure": "a calculated one from the Alexandria database"}, "ground_state": {"method": "r²SCAN", "program": "dft", "energy_above_hull_meV_per_atom": 75, "magnetic_order": "ferromagnetic", "kind_of_order_is_decided_in_this_method": false}, "notes_on_the_results": {"notes": ["By Löwdin's projections, Cu1's d orbitals hold 9.68 electrons, and dxy + dx²−y² − (dxz + dyz)/2 − dz² is −0.04, with z along the axis of Vzz; Cu2's d orbitals hold 9.72 electrons, and dxy + dx²−y² − (dxz + dyz)/2 − dz² is −0.04, with z along the axis of Vzz; Cu3's d orbitals hold 9.70 electrons, and dxy + dx²−y² − (dxz + dyz)/2 − dz² is +0.04, with z along the axis of Vzz. These counts move charge from anions to cations, so they compare only between sites with like neighbours, and to about 0.03 electron. A positive imbalance makes Vzz more positive, but uneven p orbitals, which aren't counted, often outweigh it.", "At Hf and Zr, a coarser mesh of k-points may change the gradient by up to a quarter, or by 0.04 × 10²¹ V/m² where it is small.", "The remaining notes are on the crystal's structure and ground state.", "The magnetic order is undecided, since the lowest states are too close to rank with confidence."]}, "run_times": {"this_property": ["r²SCAN single point with electric field gradients, 2 runs (12 atoms, spin-polarised): 49 s (500 k-points) and 1.8 min (1,323 k-points) on 16 vCPUs (Intel Xeon).", "r²SCAN single point (12 atoms, 512 k-points, spin-polarised): 61 s on 16 vCPUs (Intel Xeon).", "Together these used 58 vCPU-minutes."]}}